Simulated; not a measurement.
{"material": "amorphous Pr₀.₆Al₀.₄O₁.₅ on GaN", "family": "amorphous insulators on GaN and silicon carbide", "design": {"channel": "GaN", "host": "Pr", "guest": "Al", "share": 0.4, "nitrogen": 0}, "what": "one cell of amorphous Pr₀.₆Al₀.₄O₁.₅", "formula": "Al16Pr24O60", "method": "Quenched from the melt with the learned potential PET-MAD, which also gave the vibrations, and relaxed with its cell in r²SCAN (our DFT code). The gap with vibrations is from one snapshot, so its difference from the gap at rest is noisy. A gap is at Γ. It passes over one filled level for every 20 anions, and up to as many empty ones that are spread over fewer than ten atoms. The optical permittivity is from r²SCAN in VASP.", "check_against_measurements": {"summary": "Barriers for holes were compared with 18 photoemission values from three groups, mostly of simple oxides on GaN. A change of insulator within one group's values was 0.63 eV off, against 1.03 eV for predicting no change, but among the metal oxides alone it was hardly better than predicting no change. Barriers for electrons failed the same check (1.6 eV off, no better than no change), and oxynitrides, the interface's own dipole and the other properties are unchecked.", "properties": {"barrier for holes": {"bar": "missed, with an error in a change of 0.63 eV, where 0.5 was allowed and predicting no change gives 1.03", "least_change_taken_as_resolved": "0.65 eV"}}, "failed": {"barrier for electrons": "an error in a change of 1.63 eV, against a bar of 0.50 and 1.60 for predicting no change"}}, "known_limit": "Against 12 measured cases on GaN and SiC, ten of this method's conduction edges were within about 0.8 eV, as often high as low. MgO's was about 3 eV too low, and that of an oxide of Al and Ti 1.5 eV too high. So a change in the barrier for electrons between insulators was no better than predicting none. Where our DFT code holds a lanthanide's 4f shell in the core, it uses pslibrary's PAW files with an added f projector. That projector was set by agreement with VASP, so a repeat in VASP isn't wholly independent.", "caveats": ["The learned potential treated Pr as La. DFT has Pr with its 4f shell in the core, so the edges leave out any 4f levels.", "By our own rule, a cell is partly crystallised if its cations' strongest Bragg peak is over half a perfect crystal's. Glassy ones have 0.15 to 0.4 of it, and some lie between.", "The hybrid's gaps of these glasses can miss those of real films by about 2 eV either way. Silica's is 9.9 eV against a measured 8.9 (Afanas'ev and Stesmans, 2000), and MgO's barriers on GaN are 2.3 eV for holes and 0.1 for electrons, against a measured 1.2 and 2.8 (Supardan and colleagues, 2019)."], "quench_ps": 13.8, "partly_crystallised": false, "density_g_cm3": 5.24, "optical_permittivity_zz": 3.563, "gap_ev": {"r2scan": 4.165, "hse06": 5.123, "dielectric_dependent_pbe0": 6.128, "dielectric_dependent_pbe0_with_vibrations": 5.978}, "cations": {"Al": {"anions_around": 4.062, "median_bond_angstrom": 1.766}, "Pr": {"anions_around": 6.667, "median_bond_angstrom": 2.466}}, "largest_force_left_ev_angstrom": 0.052, "structure_from_learned_potential": {"lattice_angstrom": [[11.581, 0.0, 0.0], [0.0, 11.581, 0.0], [0.0, 0.0, 11.581]], "sites_fractional": [["O", 0.6097, 0.4728, 0.9055], ["Al", 0.4841, 0.1054, 0.518], ["Pr", 0.2313, 0.678, 0.7251], ["O", 0.3349, 0.1524, 0.0447], ["Al", 0.5692, 0.9449, 0.2933], ["O", 0.9333, 0.507, 0.5306], ["Pr", 0.5786, 0.3598, 0.7463], ["Al", 0.3485, 0.2416, 0.921], ["O", 0.7044, 0.0118, 0.29], ["Pr", 0.323, 0.3198, 0.2015], ["Pr", 0.2634, 0.9922, 0.2163], ["O", 0.5838, 0.7177, 0.8534], ["O", 0.7491, 0.6292, 0.101], ["O", 0.7294, 0.7956, 0.687], ["O", 0.7064, 0.557, 0.6942], ["Pr", 0.1649, 0.9964, 0.5275], ["O", 0.2825, 0.8882, 0.4118], ["O", 0.8543, 0.076, 0.6081], ["Pr", 0.5923, 0.9364, 0.7445], ["O", 0.9554, 0.7357, 0.0632], ["O", 0.06, 0.0555, 0.3457], ["Al", 0.4126, 0.8558, 0.4815], ["O", 0.601, 0.1146, 0.6181], ["O", 0.9963, 0.1775, 0.9761], ["O", 0.0195, 0.681, 0.6956], ["O", 0.3348, 0.3304, 0.6066], ["O", 0.079, 0.5876, 0.3185], ["O", 0.5461, 0.4296, 0.5419], ["O", 0.9933, 0.8918, 0.5462], ["Pr", 0.9671, 0.4455, 0.2377], ["Pr", 0.0064, 0.6942, 0.4729], ["Pr", 0.5421, 0.6408, 0.5941], ["O", 0.6679, 0.6224, 0.4261], ["O", 0.8935, 0.8161, 0.345], ["O", 0.2528, 0.1963, 0.8143], ["O", 0.3574, 0.0883, 0.6053], ["Pr", 0.5345, 0.1115, 0.0356], ["O", 0.5058, 0.9727, 0.4342], ["Al", 0.8922, 0.1538, 0.0861], ["Pr", 0.8013, 0.8162, 0.177], ["O", 0.1894, 0.5674, 0.9102], ["O", 0.0414, 0.3197, 0.3815], ["O", 0.2319, 0.175, 0.2909], ["Pr", 0.2696, 0.9683, 0.8438], ["Al", 0.8708, 0.622, 0.0103], ["O", 0.2014, 0.6085, 0.5307], ["Pr", 0.8812, 0.0057, 0.4104], ["Pr", 0.7476, 0.4435, 0.4744], ["Al", 0.3053, 0.5252, 0.0004], ["O", 0.4678, 0.9613, 0.9035], ["Pr", 0.9256, 0.8636, 0.7288], ["Pr", 0.2881, 0.6235, 0.3178], ["O", 0.5978, 0.8007, 0.2527], ["Al", 0.5665, 0.6736, 0.3282], ["O", 0.1508, 0.9568, 0.0394], ["O", 0.4969, 0.575, 0.2403], ["Pr", 0.4754, 0.8051, 0.0438], ["Pr", 0.6154, 0.4777, 0.1146], ["O", 0.1025, 0.3091, 0.1596], ["O", 0.3253, 0.4222, 0.3892], ["O", 0.4673, 0.9886, 0.1892], ["O", 0.2454, 0.5305, 0.1388], ["Pr", 0.0965, 0.3719, 0.9634], ["Al", 0.5126, 0.5842, 0.8717], ["O", 0.9035, 0.9945, 0.0542], ["O", 0.5322, 0.2897, 0.1576], ["Al", 0.7683, 0.0067, 0.9764], ["O", 0.7511, 0.23, 0.4551], ["Pr", 0.684, 0.2183, 0.2746], ["Al", 0.4261, 0.355, 0.4843], ["Pr", 0.1533, 0.7321, 0.0486], ["Al", 0.715, 0.6817, 0.7859], ["Al", 0.0343, 0.0242, 0.9761], ["Al", 0.2752, 0.2056, 0.6641], ["O", 0.9427, 0.4877, 0.0214], ["O", 0.2013, 0.8712, 0.6878], ["O", 0.7706, 0.2943, 0.687], ["O", 0.2917, 0.7866, 0.9103], ["Al", 0.7401, 0.1754, 0.5947], ["O", 0.4364, 0.5523, 0.7472], ["O", 0.9121, 0.1927, 0.2267], ["Pr", 0.9131, 0.5153, 0.7322], ["O", 0.0431, 0.0024, 0.8281], ["O", 0.8383, 0.6626, 0.8672], ["O", 0.7567, 0.4084, 0.2706], ["O", 0.7767, 0.9977, 0.8296], ["Al", 0.0734, 0.2032, 0.2854], ["O", 0.133, 0.1887, 0.61], ["O", 0.4373, 0.5974, 0.0007], ["O", 0.0338, 0.3658, 0.7693], ["O", 0.4524, 0.7205, 0.4214], ["Pr", 0.9685, 0.1811, 0.7409], ["O", 0.666, 0.919, 0.0389], ["O", 0.7483, 0.1521, 0.0379], ["Pr", 0.1465, 0.4076, 0.5161], ["O", 0.3023, 0.787, 0.1695], ["O", 0.4532, 0.8295, 0.6256], ["O", 0.4811, 0.2244, 0.4251], ["O", 0.314, 0.3761, 0.9783], ["O", 0.49, 0.2296, 0.8711]]}, "structure_after_r2scan": {"lattice_angstrom": [[11.377, -0.023, 0.039], [-0.023, 11.509, 0.452], [0.039, 0.452, 11.571]], "sites_fractional": [["O", 0.6308, 0.4674, 0.9192], ["Al", 0.4866, 0.0985, 0.5227], ["Pr", 0.2477, 0.6894, 0.7333], ["O", 0.3376, 0.1427, 0.0587], ["Al", 0.5741, 0.946, 0.3045], ["O", 0.9462, 0.5179, 0.5198], ["Pr", 0.5945, 0.3635, 0.758], ["Al", 0.3436, 0.2372, 0.932], ["O", 0.7054, 0.0228, 0.2995], ["Pr", 0.3254, 0.3161, 0.2136], ["Pr", 0.274, 0.9903, 0.2088], ["O", 0.5859, 0.7201, 0.8577], ["O", 0.763, 0.6447, 0.1007], ["O", 0.6857, 0.7877, 0.6438], ["O", 0.7118, 0.5621, 0.7071], ["Pr", 0.1621, 0.0161, 0.5152], ["O", 0.2688, 0.8862, 0.4137], ["O", 0.8591, 0.0643, 0.6393], ["Pr", 0.5575, 0.9181, 0.7321], ["O", 0.9592, 0.7708, 0.0317], ["O", 0.0126, 0.0925, 0.3675], ["Al", 0.3997, 0.8438, 0.4815], ["O", 0.6046, 0.1008, 0.6234], ["O", 0.9762, 0.1888, 0.9653], ["O", 0.043, 0.678, 0.686], ["O", 0.3444, 0.3254, 0.6151], ["O", 0.0881, 0.6348, 0.2787], ["O", 0.5607, 0.419, 0.5508], ["O", 0.0048, 0.8913, 0.5443], ["Pr", 0.9779, 0.4677, 0.2421], ["Pr", 0.0291, 0.7076, 0.4632], ["Pr", 0.5565, 0.636, 0.5925], ["O", 0.6735, 0.6083, 0.4226], ["O", 0.8952, 0.8237, 0.3494], ["O", 0.2533, 0.1864, 0.8242], ["O", 0.3611, 0.0782, 0.616], ["Pr", 0.5513, 0.1093, 0.0326], ["O", 0.5031, 0.9647, 0.4471], ["Al", 0.8291, 0.1566, 0.0095], ["Pr", 0.81, 0.8288, 0.1768], ["O", 0.1937, 0.568, 0.9136], ["O", 0.0652, 0.3415, 0.3872], ["O", 0.2305, 0.1565, 0.3189], ["Pr", 0.2567, 0.9686, 0.8684], ["Al", 0.8797, 0.6461, 0.0008], ["O", 0.2161, 0.6084, 0.5167], ["Pr", 0.8557, 0.9931, 0.442], ["Pr", 0.7617, 0.4317, 0.4779], ["Al", 0.31, 0.5167, 0.0023], ["O", 0.4641, 0.9626, 0.9046], ["Pr", 0.966, 0.8584, 0.7373], ["Pr", 0.3015, 0.6201, 0.3172], ["O", 0.6162, 0.8102, 0.2618], ["Al", 0.5761, 0.6763, 0.3273], ["O", 0.141, 0.9652, 0.0538], ["O", 0.5069, 0.5987, 0.2256], ["Pr", 0.4789, 0.7892, 0.0461], ["Pr", 0.6299, 0.4815, 0.1197], ["O", 0.0778, 0.2984, 0.1704], ["O", 0.3372, 0.4199, 0.3916], ["O", 0.4751, 0.0009, 0.2019], ["O", 0.2525, 0.5176, 0.1445], ["Pr", 0.0873, 0.3778, 0.9695], ["Al", 0.5305, 0.5773, 0.8744], ["O", 0.8743, 0.0011, 0.0425], ["O", 0.5188, 0.3088, 0.1726], ["Al", 0.7581, 0.9615, 0.9367], ["O", 0.7645, 0.2151, 0.4638], ["Pr", 0.6685, 0.224, 0.2889], ["Al", 0.4373, 0.3528, 0.492], ["Pr", 0.1505, 0.7135, 0.0672], ["Al", 0.7232, 0.7187, 0.7818], ["Al", 0.0192, 0.031, 0.9905], ["Al", 0.2839, 0.1966, 0.6746], ["O", 0.9658, 0.5194, 0.0353], ["O", 0.182, 0.8853, 0.7097], ["O", 0.781, 0.2952, 0.6804], ["O", 0.295, 0.7783, 0.9224], ["Al", 0.7463, 0.1669, 0.6091], ["O", 0.4509, 0.5411, 0.7549], ["O", 0.7365, 0.2202, 0.099], ["Pr", 0.9141, 0.5267, 0.7222], ["O", 0.0328, 0.0092, 0.8445], ["O", 0.8537, 0.6674, 0.8506], ["O", 0.7739, 0.4093, 0.2778], ["O", 0.7635, 0.8758, 0.8231], ["Al", 0.0859, 0.2168, 0.3092], ["O", 0.1402, 0.1905, 0.6166], ["O", 0.4477, 0.5813, 0.0013], ["O", 0.0435, 0.3781, 0.7672], ["O", 0.4573, 0.7218, 0.4173], ["Pr", 0.9766, 0.1888, 0.7449], ["O", 0.6563, 0.917, 0.0425], ["O", 0.7401, 0.1118, 0.8955], ["Pr", 0.1564, 0.4138, 0.5392], ["O", 0.3091, 0.789, 0.1715], ["O", 0.4184, 0.8013, 0.63], ["O", 0.4872, 0.2242, 0.4298], ["O", 0.2977, 0.3659, 0.9881], ["O", 0.4861, 0.2386, 0.8794]]}, "run_times": ["r²SCAN and HSE06 on the channel's crystal in our DFT code (4 atoms): 11 s on 16 vCPUs (Intel Xeon).", "melt, quench and vibrations of the glass with PET-MAD, 6 runs (100 atoms): 1,958 to 5,308 s each on 4 vCPUs (AMD EPYC).", "r²SCAN relaxation of the glass in our DFT code, 6 runs (100 atoms): 185 to 759 s each on 16 vCPUs (AMD EPYC, Intel Xeon).", "levels of the glass in our DFT code, once with HSE06 and twice with dielectric-dependent PBE0, 6 runs (100 atoms): 222 to 476 s each on 16 vCPUs (AMD EPYC, Intel Xeon).", "melt and quench of the insulator on the channel with PET-MAD, 10 runs (282 atoms): 1,151 to 1,733 s each on 16 vCPUs (AMD EPYC).", "r²SCAN relaxation of the stack in our DFT code, 10 runs (372 atoms): 466 to 1,408 s each on 16 vCPUs (AMD EPYC, Intel Xeon)."]}